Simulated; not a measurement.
{"formula": "SrAg2PdF6", "space_group": "P2_1/c", "property": "relaxed structure and formation energy", "method": {"name": "r²SCAN", "program": "dft", "known_error": "On oxides and halides in our tests, it missed measured formation enthalpies by 0.07 eV per atom and volumes by 1% on average. Its competing phases and elements may have used any of our builds. Put on one zero, their energies agreed within 0.13 meV per atom in nine of ten, but about one magnetic run in fifty ended in another state."}, "notes": ["The hull is built from a list of measured and predicted phases of these elements, in the same method. Most of those were relaxed by a learned potential and then loosely by DFT, which in a few left the potential's cell as it was.", "In our tests the cohesive energies of 22 transition metals missed by 0.4 eV per atom on average, and a compound carries its elements' errors in proportion.", "A label such as F1 counts that element's sites, in the structure's order.", "Our list of phases has no other structure of this formula, so none was compared.", "r²SCAN puts Cu's and Ag's filled d levels too high, so such a compound's gap is typically 1 to 2 eV too narrow, and can close."], "values": {"formation_energy_eV_per_atom": -2.115, "energy_above_hull_meV_per_atom": 58, "cohesive_energy_eV_per_atom": 3.81, "band_gap_eV": 1.51, "gap_is_direct": false, "least_direct_gap_eV": 1.59, "density_g_per_cm3": 5.64, "volume_Å3_per_atom": 15.43, "magnetic_order": "none", "dimensions_of_bonding": 3, "is_polar": false, "nearest_neighbours_Å": {"Pd–F": 1.96, "Ag–F": 2.26, "Sr–F": 2.44}, "neighbours": {"Ag": "5 F at 2.26 to 2.61 Å and 1 Pd at 3.08 Å", "Sr": "8 F (4 at 2.44, 2 at 2.52 and 2 at 2.66 Å) [distorted SrF₈ cube]", "Pd": "4 F (2 at 1.96 and 2 at 1.99 Å) and 2 Ag at 3.08 Å [PdF₄ square, angles 84 to 96°]", "F1": "1 Pd at 1.96 Å, 1 Ag at 2.34 Å and 1 Sr at 2.52 Å", "F2": "3 Ag (1 at 2.26, 1 at 2.44 and 1 at 2.53 Å) and 1 Sr at 2.44 Å", "F3": "1 Pd at 1.99 Å, 2 Sr at 2.44 and 2.66 Å and 1 Ag at 2.61 Å"}, "shortest_distances_of_other_pairs_Å": {"Ag–Ag": 3.38, "Sr–Pd": 3.68, "Ag–Sr": 3.83}, "lowest_mixture_of_other_formulas": [{"formula": "Ag2PdF4", "space_group": "P2_1/c", "share_of_atoms": 0.7, "formation_energy_eV_per_atom": -1.288, "structure_is_by_analogy": true}, {"formula": "SrF2", "space_group": "Fm-3m", "share_of_atoms": 0.3, "formation_energy_eV_per_atom": -4.24, "structure_is_from": "the Materials Project"}], "energy_above_that_mixture_meV_per_atom": 58}, "structure": {"cell": {"a": 4.201, "b": 6.037, "c": 12.336, "beta": 99.37}, "sites": [["Ag", "4e", 0.3183, 0.0796, 0.7289], ["Sr", "2a", 0, 0, 0], ["Pd", "2d", 0.5, 0, 0.5], ["F", "4e", 0.1013, 0.6283, 0.9193], ["F", "4e", 0.172, 0.0166, 0.1989], ["F", "4e", 0.4376, 0.1993, 0.9347]], "relaxed_in": "r²SCAN", "before_relaxation": {"source": "a calculated one from the Alexandria database", "space_group": "P2_1/c", "cell": {"a": 4.438, "b": 6.262, "c": 12.017, "beta": 102.27}, "sites": [["Ag", "4e", 0.3052, 0.0789, 0.727], ["Sr", "2a", 0, 0, 0], ["Pd", "2d", 0.5, 0, 0.5], ["F", "4e", 0.1041, 0.6372, 0.9246], ["F", "4e", 0.1979, 0.0175, 0.2028], ["F", "4e", 0.4084, 0.2026, 0.9369]]}}, "notes_on_the_results": {"notes": ["DFT reaches this structure both by itself and after a learned potential has taken the relaxation's first steps. No distortion of lower symmetry was looked for, except any that an order of spins or orbitals brings, so the crystal may be unstable against one.", "Through its 5 F, Ag shares edges with 3 Sr, and corners with 6 Ag (Ag–F–Ag 90 to 127°) and 2 Pd. Through its 8 F, Sr shares edges with 6 Ag, 2 Sr and 2 Pd, and corners with 2 Pd. Through its 4 F, Pd shares edges with 2 Sr, and corners with 4 Ag and 2 Sr.", "The formation energy is relative to fcc Ag, fcc Sr (ferromagnetic in r²SCAN, unlike the real metal; the moments lower that metal by about 8 meV per Sr atom), fcc Pd (ferromagnetic in r²SCAN, unlike the real metal; the moments lower that metal by about 10 meV per Pd atom) and F₂ molecules.", "No moments survive from a start with parallel spins.", "The band gap is indirect, from Γ to a point near k = (0.24, 0.12, 0.19). The least direct gap lies at a point near k = (0.13, 0.07, 0.22). Here k is in the reciprocal axes of the conventional cell."]}, "run_times": {"relaxation_and_ground_state": ["The learned potential PET-MAD, first guess at the structure, which DFT may not use (20 atoms): 13 s on 4 vCPUs (Intel Xeon).", "r²SCAN single point, 2 runs (20 atoms, spin-polarised): 23 s (36 k-points) and 23 s (30 k-points) on 4 vCPUs (AMD EPYC).", "r²SCAN single point (20 atoms, 126 k-points): 11 s on 16 vCPUs (AMD EPYC).", "r²SCAN relaxation, 2 runs (20 atoms): 11 s (36 k-points, 7 steps) and 15 s (24 k-points, 6 steps) on 16 vCPUs (AMD EPYC).", "r²SCAN single point with band energies, 2 runs (20 atoms, 36 k-points): 11 s (bands at 39 k-points) and 15 s (bands at 93 k-points) on 16 vCPUs (AMD EPYC).", "r²SCAN single point with band energies (20 atoms, 36 k-points, bands at 17 k-points): 21 s on 4 vCPUs (AMD EPYC).", "Together these used 22 vCPU-minutes."]}}